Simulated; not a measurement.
{"formula": "AgIn(SO4)2", "space_group": "R-3", "property": "band gap", "method": {"name": "HSE06, without phonons or spin–orbit coupling, but for the values that name the coupling", "program": "dft", "known_error": "In our tests on crystals other than halides to which it gave 4 to 6 eV, HSE06 missed 14 measured band gaps by 0.4 eV on average, nearly always too narrow, and 28 edges of absorption by as much, either way."}, "notes": ["The change that spin–orbit coupling makes to the gap is from HSE06 made self-consistent with it.", "Coordinates of k are in the reciprocal axes of the conventional cell."], "structure": {"cell": {"a": 4.848, "c": 21.755}, "sites": [["Ag", "3a", 0, 0, 0], ["In", "3b", 0, 0, 0.5], ["S", "6c", 0, 0, 0.2496], ["O", "6c", 0, 0, 0.3162], ["O", "18f", 0.0045, 0.291, 0.2258]], "relaxed_in": "r²SCAN", "starting_structure": "a calculated one from the Alexandria database"}, "values": {"band_gap_eV": 4.91, "gap_type": "indirect", "valence_top_at": "zone-boundary point k = (0, 0.5, 1)", "conduction_bottom_at": "Γ", "least_direct_gap_eV": 4.95, "least_direct_gap_at": "Γ", "band_gap_with_spin_orbit_eV": 4.81, "gap_type_with_spin_orbit": "direct", "valence_top_with_spin_orbit_at": "Γ", "least_direct_gap_with_spin_orbit_eV": 4.81}, "ground_state": {"method": "r²SCAN", "program": "dft", "energy_above_hull_meV_per_atom": 14, "band_gap_eV": 3.54, "magnetic_order": "none"}, "run_times": {"this_property": ["HSE06 single point with band energies (12 atoms, 32 k-points, bands at 1 k-point): 11 s on 16 vCPUs (AMD EPYC).", "r²SCAN+SOC single point with band energies (12 atoms, 49 k-points, with a search for the band edges over many further k-points): 9 s on 16 vCPUs (AMD EPYC).", "HSE06+SOC single point (12 atoms, 32 k-points): 38 s on 16 vCPUs (AMD EPYC).", "Together these used 15 vCPU-minutes."]}}